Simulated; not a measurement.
{"formula": "SrLaI5", "space_group": "P2_1/m", "property": "orbital make-up of the electronic states", "method": {"name": "r²SCAN+rVV10, with Löwdin's projections of the states", "program": "our DFT code", "known_error": "In our tests on 61 crystals, our DFT code and VASP agreed within 0.05 eV on a centre and 1 point on a share nine times in ten, but another choice of orbitals often changes a share by 10 to 60% of itself, and typically moves a centre by 0.1 eV, or by 0.3 for an early metal's d and 0.7 for a metal's p."}, "notes": ["Our DFT code projects the states on free atoms' orbitals, made orthogonal by Löwdin's method, and our own script averages over energy, so counts and shares are approximate.", "A shell's centre is the mean energy of the middle 80% of its filled states, over all its element's atoms, and its marks are the means around their 10% and 90% points. Its count includes its share of the bonds, so a formally empty shell has one too.", "Energies are from the valence-band top, and states are counted down to −12 eV, or −17 for La 5d and I 5p. A shell may have gaps between its marks, so its centre is a mean and needn't be a level. Weight in a distant band can pull a mark far out, and the centre too.", "The shares of the highest filled and the lowest empty state are means over any states that are degenerate with them. Those within 0.3 eV can differ, since a flatter band nearby can outweigh that state.", "The rest of the states lies in shells that aren't named, such as most elements' outer s, or in no orbital, as between the atoms. Most metals' empty p shells aren't projected on, so their neighbours' counts and shares take in part of that weight.", "The empty d shell of Sr is projected on for the shares, and not for the counts.", "The d shells of Sr and La are wide enough to take in part of the neighbours' states, so their weight in the filled states can be too high.", "The f shell of La is empty in the free atom, so its count is mixed in from other states, and its weight in the filled states depends much on the projection.", "r²SCAN puts the empty f levels of La too low, so their share of the lowest empty states can be too high.", "These states are calculated without spin–orbit coupling, which would split I 5p.", "The remaining notes are on the crystal's structure and ground state.", "The gap of a halide in r²SCAN+rVV10 is typically 25 to 35% too narrow, by our tests.", "With spin–orbit coupling a gap in r²SCAN+rVV10 is usually too narrow, so it needn't be nearer the real one than the gap without."], "structure": {"cell": {"a": 8.736, "b": 4.608, "c": 14.776, "beta": 89.72}, "sites": [["Sr", "2e", 0.0718, 0.25, 0.1448], ["La", "2e", 0.5792, 0.25, 0.6541], ["I", "2e", 0.1642, 0.25, 0.9266], ["I", "2e", 0.3079, 0.25, 0.4881], ["I", "2e", 0.6508, 0.25, 0.2864], ["I", "2e", 0.6381, 0.25, 0.8679], ["I", "2e", 0.9443, 0.25, 0.6768]], "relaxed_in": "r²SCAN+rVV10", "starting_structure": "a calculated one from the Materials Project"}, "values": {"filled_shells": {"La 5d": {"electrons_per_atom": 1.8, "centre_eV": null, "lower_mark_eV": null, "upper_mark_eV": -0.9}, "La 4f": {"electrons_per_atom": 0.2, "centre_eV": -1.24, "lower_mark_eV": -3.2, "upper_mark_eV": -0.4}, "I 5p": {"electrons_per_atom": 5.5, "centre_eV": -1.43, "lower_mark_eV": -2.7, "upper_mark_eV": -0.4}}, "shares_within_0.3_eV_of_the_valence_band_top_percent": {"I 5p": 95, "Sr 4d": 2, "La 5d": 1, "La 4f": 1, "the rest": 1}, "shares_within_0.3_eV_of_the_conduction_band_bottom_percent": {"La 5d": 45, "La 4f": 40, "I 5p": 6, "Sr 4d": 4, "the rest": 6}, "shares_of_the_highest_filled_state_percent": {"I 5p": 96, "Sr 4d": 2, "La 4f": 1, "the rest": 1}, "shares_of_the_lowest_empty_state_percent": {"La 5d": 48, "La 4f": 31, "Sr 4d": 7, "I 5p": 6, "the rest": 8}}, "ground_state": {"method": "r²SCAN+rVV10", "program": "our DFT code", "energy_above_hull_meV_per_atom": 49, "magnetic_order": "none"}, "notes_on_the_results": {"notes": ["Part of La 5d lies far down, among the s bands, which pull its lower mark down to −10.0 eV, and can pull its centre too, which comes out at −2.68 eV, so neither is given as a value."]}, "run_times": {"this_property": ["Our DFT code, r²SCAN+rVV10 single point with density of states, 2 runs (14 atoms, 54 k-points, 336-point k-mesh for the density of states): 1.7 to 2.1 min each on 16 vCPUs (Intel Xeon).", "Of these, the runs added for the analysis of the shells (methods run: r²SCAN+rVV10) used 33 vCPU-minutes.", "Of these, the runs added for the analysis of the band edges (methods run: r²SCAN+rVV10) used 27 vCPU-minutes.", "A calculation may also rest on runs that weren't added for it."]}}